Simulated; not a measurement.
{"formula": "Cs2MgZnAs2", "space_group": "Ibam", "property": "effective masses", "method": {"name": "r²SCAN+rVV10 without spin–orbit coupling or phonons, as the bare bands' conductivity masses, averaged over each edge's carriers at 300 K", "program": "The DFT code and BoltzTraP2 26.3.1", "known_error": "In our tests against HSE06 with spin–orbit coupling, r²SCAN's mean masses were 8% off for the electrons of 12 semiconductors and 13% off for the holes of nine, which were mostly too light."}, "notes": ["A carrier's mass is the harmonic mean over directions.", "The distance to the next band is the least at one k-point, among the states within 0.1 eV of the edge.", "Coordinates of k are in the reciprocal axes of the conventional cell."], "caution": "The crystal's structure or ground state is in some doubt; see the notes after the results.", "structure": {"cell": {"a": 6.332, "b": 17.154, "c": 6.372}, "sites": [["Cs", "8j", 0.2462, 0.3227, 0], ["Mg", "4a", 0, 0, 0.25], ["Zn", "4b", 0.5, 0, 0.25], ["As", "8j", 0.2393, 0.5828, 0]], "relaxed_in": "r²SCAN+rVV10", "starting_structure": "a calculated one from the Alexandria database"}, "values": {"electron_mass_mₑ": 0.35, "electron_masses_by_direction_mₑ": {"along a": 0.25, "along c": 0.26, "along b": 1.1}, "electron_density_of_states_mass_mₑ": 0.41, "effective_density_of_conduction_states_at_300_K_per_cm3": 6.7e+18, "conduction_bottom_at": "Γ", "distance_to_the_next_conduction_band_eV": 0.72, "hole_mass_mₑ": 0.66, "hole_masses_by_direction_mₑ": {"along c": 0.43, "along a": 0.48, "along b": 9.5}, "hole_density_of_states_mass_mₑ": 2.1, "effective_density_of_valence_states_at_300_K_per_cm3": 7.6e+19, "valence_top_at": "zone-boundary point k = (0, 1, 0)", "distance_to_the_next_valence_band_eV": 0.0}, "ground_state": {"method": "r²SCAN+rVV10", "program": "dft", "energy_above_hull_meV_per_atom": 14, "magnetic_order": "none"}, "notes_on_the_results": {"notes": ["The remaining notes are on the crystal's structure and ground state.", "The crystal's strongest bonds, judged by their lengths, formed layers before its relaxation, and now form a three-dimensional network.", "At its size, the gap in r²SCAN+rVV10 is typically 20 to 40% too narrow, by our tests, and can be under half the real one."]}, "run_times": {"this_property": ["r²SCAN+rVV10 single point with band energies, 6 runs (12 atoms, 64 k-points): from 9 s (bands at 32 k-points) to 40 s (bands at 250 k-points) on 16 vCPUs, summing to 2.5 min.", "BoltzTraP2, band interpolation and Boltzmann transport (12 atoms, 3 bands, 653 irreducible k-points): 11 s on 4 vCPUs (Intel Xeon).", "Together these used 41 vCPU-minutes."]}}